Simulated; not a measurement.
{"formula": "MnH2Br4", "space_group": "P-1", "property": "band gap", "method": {"name": "HSE06, without phonons or spin–orbit coupling", "program": "dft"}, "notes": ["Whether the gap is direct is judged in the zone of the magnetic cell, which is twice as large as the crystal's primitive cell and folds its bands.", "Excitations within a partly filled d shell can absorb light far below this gap.", "The remaining notes are on the crystal's structure and ground state.", "r²SCAN+U+rVV10 can choose the wrong magnetic order, or give one to a crystal that really has none."], "caution": "The crystal's structure or ground state is in some doubt; see the notes after the results.", "structure": {"cell": {"a": 3.855, "b": 6.179, "c": 6.91, "alpha": 87.5, "beta": 89.78, "gamma": 94.03}, "sites": [["Mn", "1a", 0, 0, 0], ["H", "2i", 0.2134, 0.4416, 0.2512], ["Br", "2i", -0.0014, 0.2524, 0.3292], ["Br", "2i", 0.5265, 0.2376, 0.8346]], "relaxed_in": "r²SCAN+U+rVV10 (U = 1.7 eV on Mn)", "starting_structure": "a calculated one from the Alexandria database"}, "values": {"band_gap_eV": 4.23, "gap_type": "direct", "least_direct_gap_eV": 4.23, "sizes_of_the_largest_moments_within_atomic_spheres_μB": {"Mn": 4.54}}, "ground_state": {"method": "r²SCAN+U+rVV10", "program": "dft", "energy_above_hull_meV_per_atom": 29, "band_gap_eV": 3.58, "magnetic_order": "antiferromagnetic"}, "notes_on_the_results": {"notes": ["The remaining notes are on the crystal's structure and ground state.", "The crystal's relaxation moved far from the starting structure."], "on_the_method": {"known_error": "We have no test on such salts of divalent manganese, and in our tests on ten ionic halides without moments, to which it gave 4 to 6 eV, HSE06 was 1.1 to 2.6 eV narrower than the measured band gap."}}, "run_times": {"this_property": ["HSE06 single point with band energies (14 atoms, 20 k-points, bands at 7 k-points, spin-polarised): 29 s on 16 vCPUs (Intel Xeon)."]}}